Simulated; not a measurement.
{"formula": "ScHfCo4", "space_group": "F-43m", "property": "plasma frequency and Fermi velocity", "method": {"name": "r²SCAN", "program": "The DFT code and BoltzTraP2 26.3.1", "known_error": "In our tests on 28 metals, its plasma frequencies missed the measured ones by 13% in the median and were mostly too high, most of all in the magnets Fe and FeSn, at 1.7 and 2.6 times the measured."}, "notes": ["BoltzTraP2 interpolated the bands from 104 irreducible k-points. The sums over the Fermi surface are at 300 K, without spin–orbit coupling. The plasma frequency is Drude's, unscreened. All electrons are taken to have one mean free path λ, which isn't calculated. Correlations that make electrons heavier are left out.", "These are the figures of the magnetic order that is given, and can change much with that order.", "The remaining notes are on the crystal's structure and ground state.", "r²SCAN puts the magnetic metals Cr, Fe and Co too low in energy beside many of their compounds, so one that has been made can seem unstable, most of all where that element is among its competing phases.", "r²SCAN can give a metal moments that are too large, or that the real one lacks, and can choose the wrong order."], "values": {"plasma_frequency_eV": 3.67, "rms_fermi_velocity_1e5_m_per_s": 2.65, "resistivity_times_mean_free_path_1e-16_ohm_m2": 11.6, "spin_polarisation_of_current_percent": 38}, "structure": {"cell": {"a": 6.882}, "sites": [["Sc", "4a", 0, 0, 0], ["Hf", "4c", 0.25, 0.25, 0.25], ["Co", "16e", 0.6249, 0.6249, 0.6249]], "relaxed_in": "r²SCAN", "starting_structure": "a calculated one from the Alexandria database"}, "ground_state": {"method": "r²SCAN", "program": "dft", "energy_above_hull_meV_per_atom": 18, "magnetic_order": "ferromagnetic"}, "notes_on_the_results": {"notes": ["The mean plasma frequency is 3.05 eV for the majority spin and 2.04 eV for the minority spin, which add in squares. In these sums the two spins have 0.33 and 0.67 states per eV and atom, with root-mean-square velocities of 3.85 and 1.80 × 10⁵ m/s. With one relaxation time, the current's spin polarisation is 38%, in favour of the majority spin."]}, "run_times": {"this_property": ["r²SCAN single point with band energies, 2 runs (6 atoms, 10×10×10 k-mesh, spin-polarised): 24 s (bands at 45 k-points) and 42 s (bands at 104 k-points) on 4 vCPUs (AMD EPYC).", "r²SCAN single point with band energies (6 atoms, 10×10×10 k-mesh, bands at 320 k-points, spin-polarised): 25 s on 16 vCPUs (AMD EPYC).", "BoltzTraP2, band interpolation and Boltzmann transport, 2 runs (6 atoms, 12 bands): 12 s (45 irreducible k-points) and 12 s (104 irreducible k-points) on 4 vCPUs (AMD EPYC).", "Together these used 13 vCPU-minutes."]}}